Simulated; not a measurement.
{"fragment": "MoCp2", "formula": "MoC10H10", "abbreviations": {"Cp": "cyclopentadienyl, C5H5"}, "face": "β-Mo₂N(001)", "about": "Part of a network of reactions for the thermal atomic layer deposition of Mo2N on itself. The slab was cut from the crystal at rev-vdW-DF2's lattice (a = 4.244, c = 7.987 Å), and is 10.3 Å thick, with its lowest 67% of atoms held and Mo and N outermost. In rev-vdW-DF2 it had the lowest surface energy of 12 endings with the film's own formula, of 8 low-index faces that aren't polar, each in its smallest cell. In rev-vdW-DF2's tests of this slab with Cl, CO and an adatom, a finer k-mesh than the energies' moved an energy of adsorption by up to 0.03 eV (1.3%), a wider cell (where the site was the same) by 0.01 eV (0.4%), and more held layers by 0.01 eV (0.6%), where the percentages are of those energies' mean size. In rev-vdW-DF2 3.5% of the bulk crystal's phonon modes are imaginary, down to 125i cm⁻¹, so it may distort, though this slab didn't. By that functional's static energies this ending would take up more N wherever the film is stable, so a lone fragment here binds to a face that would probably be partly covered. Vibrations are taken on a rigid slab, so by the reduced mass the stretch of a bond to one of its N, other than H's, can be a quarter or more too low. The film is taken to be this form of the crystal, though it may grow in another, or be amorphous.", "method": "Plane-wave PAW DFT. rev-vdW-DF2 made the structures and vibrations, from starts that learned potentials proposed, and r²SCAN+rVV10, optB88-vdW and RPBE are single points on those structures. optB88-vdW is close kin to rev-vdW-DF2, so their agreement shows little, and RPBE has no dispersion, so it binds large fragments too weakly. A star marks what is adsorbed. Each fragment is alone in its cell on a clean face, where a film that grows is crowded and rough. Energies are electronic, with no zero-point energy unless they say so. The slab is Mo108N54, with its lowest 108 atoms held, in a cell of 1.62 nm² by 27.5 Å, with a dipole correction. Its k-mesh is 2×2 shifted for structures and 2×2 shifted for energies, which are extrapolated from a Gaussian smearing of 0.2 eV. Each energy had a search for lower electronic states. rev-vdW-DF2's also tested for a magnet, and the other methods have spin only where it found one. Free molecules and solids were relaxed in rev-vdW-DF2 too, in cells and meshes of their own, and each method has one cutoff for them and the slab. Atoms count as bonded within 1.22 times the sum of their covalent radii plus 0.1 Å, and hollows of different stacking aren't told apart. Wavenumbers are with the slab held still, so by the reduced mass the stretch of a bond to one of its atoms is too low, by up to about half where that atom is much the lighter.", "search": "The learned potential PET-MAD relaxed 112 starts, which were made by docking it at random sites. It then tried 96 changes to the lowest. Another learned potential relaxed 144 more starts. DFT relaxed 3 of the proposed structures.", "known_errors": ["Against 9 binding energies of H, O and small molecules on Ru, Rh and Ir, derived from measurements, the mean absolute error was 0.33 eV (29% of the mean size) in rev-vdW-DF2, 0.49 (43%) in r²SCAN+rVV10, 0.33 (29%) in optB88-vdW and 0.29 (25%) in RPBE. In rev-vdW-DF2, all of them were too strong. RPBE's error is mostly that of NH₃ and two alkanes, which it binds too weakly or not at all. In rev-vdW-DF2, 7 differences between them of over 0.2 eV (0.61 on average) were 25% off, and 100% had the right sign. So rev-vdW-DF2 missed our pass mark (0.2 eV and 25%, with differences under 50% off and 85% right in sign). Trends between faces are barely tested. No measured case had a halogen, a precursor or a large ligand, or was on Mo or a compound.", "In all 26 whole reactions that were checked against tabulated enthalpies (of metal halides, carbonyls and RuO₄), all four methods put the way from the gaseous precursor to the film too far uphill, by a mean 1.6 to 1.9 eV a molecule (47% to 57% of the mean size). Their spread doesn't show this error, and how it's shared among the steps is unknown.", "A random 75 early fragments were searched again, about three times as hard and from another seed. In rev-vdW-DF2 that found a state over 0.1 eV lower (3% of a mean formation energy) in 6 of them, by at most 0.8 eV. The larger ones among them had had about 50 to 65 starts on PET-MAD, where later ones have 112."], "first_starts_that_became_something_else_on_PET-MAD": {"MoH(cyclo[CCHCHCHCH])(Cp)*": 5, "Mo(cyclo[CCHCHCHCH])(Cp)* + H*": 2}, "formation_energy_eV": {"reaction": "Mo(solid) + 10 CH4(g) → MoCp2* + 15 H2(g)", "rev-vdW-DF2": 8.92, "r²SCAN+rVV10": 10.03, "optB88-vdW": 8.92, "RPBE": 12.49, "range": "3.57 eV, 35% of their mean size (1.11 eV without RPBE)", "signs": "agree"}, "in_rev-vdW-DF2": {"bonded": "Mo to 4 Mo and 1 N; C to 2 Mo (×2); H to 1 Mo (×2); C to 1 Mo (×2)", "bonds_to_the_slab_Å": {"Mo1–N(s)": [2.07], "Mo1–Mo(s)": [2.67, 2.72, 3.42, 3.44], "C12–Mo(s)": [2.26, 2.35], "H13–Mo(s)": [2.06], "C14–Mo(s)": [2.29], "C18–Mo(s)": [2.32], "C20–Mo(s)": [2.29, 2.34], "H21–Mo(s)": [2.07]}, "own_bonds_Å": {"Mo1–C2": 2.35, "Mo1–C4": 2.31, "C2–C4": 1.43, "Mo1–C6": 2.31, "C4–C6": 1.43, "Mo1–C8": 2.35, "C6–C8": 1.43, "Mo1–C10": 2.37, "C2–C10": 1.42, "C8–C10": 1.42, "C12–H13": 1.15, "C12–C14": 1.47, "Mo1–C16": 2.2, "C14–C16": 1.48, "C16–C18": 1.48, "C12–C20": 1.48, "C18–C20": 1.46, "C20–H21": 1.15}, "bader_charge_e": -0.61, "bader_charges_e": {"Mo1": 0.93, "C2": -0.14, "C4": -0.12, "C6": -0.13, "C8": -0.13, "C10": -0.12, "C12": -0.29, "C14": -0.21, "C16": -0.2, "C18": -0.23, "C20": -0.28}, "work_function_eV": {"clean": 4.16, "with_it": 3.63}, "d_band_centre_of_the_bonded_atoms_when_clean_eV": -0.31, "largest_move_of_a_slab_atom_Å": 0.21, "wavenumbers_cm-1": "55 58 84 139 146 183 190 243 250 298 311 335 357 363 384 563 566 581 606 717 737 754 777 788 793 798 815 819 856 857 867 899 913 957 972 994 1005 1024 1053 1054 1063 1083 1111 1136 1215 1228 1246 1260 1295 1355 1361 1407 1415 2402 2467 2985 3048 3066 3082 3134 3144 3153 3156", "poses_and_their_eV_above_it_on_the_structures_mesh": [["Mo to 4 Mo and 1 N; C to 2 Mo (×2); H to 1 Mo (×2); C to 1 Mo (×2)", 0.0], ["Mo to 4 Mo; C to 1 Mo (×5); C to 2 Mo", 0.13], ["Mo to 4 Mo; C to 1 Mo (×3); C to 2 Mo (×2); H to 1 Mo (×2)", 0.15]], "structure_Å": "Mo1 0.00 0.00 1.81; C2 -1.91 -0.41 3.11; H3 -2.86 0.09 2.97; C4 -0.85 0.00 3.96; H5 -0.82 0.92 4.55; C6 0.19 -0.98 3.89; H7 1.15 -0.94 4.41; C8 -0.23 -2.01 3.00; H9 0.32 -2.92 2.76; C10 -1.53 -1.66 2.55; H11 -2.16 -2.26 1.88; C12 2.19 3.33 1.43; H13 2.46 4.40 1.77; C14 1.00 2.79 2.08; H15 0.27 3.44 2.57; C16 1.36 1.48 2.69; H17 1.26 1.44 3.79; C18 2.70 1.11 2.16; H19 3.33 0.41 2.70; C20 3.24 2.27 1.45; H21 4.32 2.55 1.71; Mo(s) 0.52 -1.54 -0.31; Mo(s) 0.58 2.75 -0.17; N(s) 0.53 0.64 -0.08; Mo(s) -1.73 0.60 -0.20; Mo(s) 2.72 0.71 -0.13; Mo(s) 2.61 4.77 -0.26; Mo(s) 4.70 2.70 -0.32"}, "notes_on_the_results": {"doubts": ["It has a ring that lies on the slab, and holds its Mo by only one carbon, so it's well on the way to splitting."]}, "run_times": ["a search for a fragment's poses with the learned potential PET-MAD (183 atoms): 1,844 s on 16 vCPUs (AMD EPYC).", "relaxations with a learned potential, and not DFT (183 atoms): 34 s on one shared H100.", "rev-vdW-DF2 relaxation of a slab, 4 runs (162 to 183 atoms): 446 to 1,354 s each on 16 vCPUs (AMD EPYC, Intel Xeon).", "rev-vdW-DF2 single point on a slab, with a search for lower electronic states, 3 runs (162 to 183 atoms): 73 to 807 s each on 16 vCPUs (AMD EPYC, Intel Xeon).", "r²SCAN+rVV10 single point on a slab, with a search for lower electronic states, 2 runs (162 to 183 atoms): 229 to 309 s each on 16 vCPUs (AMD EPYC).", "optB88-vdW single point on a slab, with a search for lower electronic states, 2 runs (162 to 183 atoms): 88 to 177 s each on 16 vCPUs (Intel Xeon).", "RPBE single point on a slab, with a search for lower electronic states, 2 runs (162 to 183 atoms): 68 to 90 s each on 16 vCPUs (AMD EPYC).", "rev-vdW-DF2 force constants of an adsorbate by finite differences in the DFT code, 4 runs (183 atoms): 1,797 to 2,867 s each on 16 vCPUs (AMD EPYC, Intel Xeon)."]}